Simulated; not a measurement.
{"formula": "TlHgGaF6", "space_group": "P312", "property": "point defect", "of": {"defect": "Fe on Ga's site"}, "method": {"name": "r²SCAN supercell at one k-point, searched from several starting structures in PBEsol, corrected for its size, and set against HSE06's band edges", "program": "VASP 6.6.1, with our DFT code for the band edges and the permittivity, and pydefect 0.10.1 for the correction", "known_error": "Twenty-nine levels of Ti to Cu, nearly all in tetrahedral semiconductors, were 0.2 eV from measured ones on average, but both in gaps of over 3.5 eV were 0.8 too high; formation energies were 0.5 eV off for Schottky and Frenkel pairs, nearly all in halides, and a like calculation of neutral oxygen vacancies was 0.8 eV off."}, "notes": ["Charges from +3 to −3 were calculated, in a supercell of 54 atoms whose images lie 9.9 Å apart. There, at one mean-value k-point, away from Γ, VASP relaxed 37 defect structures with PBEsol, and then, with r²SCAN, the best at each charge that the defect held. A relaxation stops, often at its first step in the second functional, once it is predicted to gain under 4 meV more in the first or 8 meV in the second, and that gain is counted. One that runs out of steps may have up to 50 meV left. The size correction (after Kumagai and Oba) uses a static permittivity of 8.3 to 15.1 by axis.", "The band edges are HSE06's, by our DFT code, 3.9 eV apart. Aligned by the mean electrostatic potential, HSE06's valence-band top lies 0.43 eV below r²SCAN's, and its conduction-band bottom 0.48 eV above r²SCAN's, whose gap is 2.99 eV with the supercell's settings. These values leave out spin–orbit coupling, which narrows the ground state's gap by 0.03 eV. Unless it is said below, a deep level stays put while those edges move, so its depth changes by that edge's shift.", "Only the nearest neighbours are listed, so longer bonds may be left out.", "The remaining notes are on the crystal's structure and ground state.", "Without spin–orbit coupling, the gap in r²SCAN of a halide of Tl or Pb is typically about 10% too narrow."], "caution": "Some of these results are doubtful; see the notes after them.", "values": {"stable_charges": null, "transition_levels": null, "formation_energy_with_fermi_level_at_valence_band_top_eV": null, "formation_energy_with_fermi_level_in_mid_gap_eV": null}, "structure": {"cell": {"a": 5.726, "c": 5.65}, "sites": [["Tl", "1a", 0, 0, 0], ["Hg", "1d", "1/3", "2/3", 0.5], ["Ga", "1f", "2/3", "1/3", 0.5], ["F", "6l", 0.4016, 0.0525, 0.6914]], "relaxed_in": "r²SCAN", "starting_structure": "a calculated one from the Alexandria database"}, "ground_state": {"method": "r²SCAN", "program": "our DFT code", "energy_above_hull_meV_per_atom": 36, "magnetic_order": "none"}, "notes_on_the_results": {"notes": ["The defect's levels aren't settled, since at a charge of +3 and −3 the whole cell rearranged. Started from the same rearrangement, the perfect supercell gains nothing that matters in PBEsol, so the rearrangement is the defect's own, and reaches too far for this cell.", "The study goes on without counting those runs of the defect, so none of the numbers below is settled. That leaves no calculated state at a charge of +3 and −3, though one there may be stable. It may lie far lower, so any formation energy below may be far too high, and any charge beyond those that were calculated is a guess. As the Fermi level rises through the gap, the defect's charge goes from +1 to 0, then −2. (+1/0) lies 0.36 eV above the valence-band top and 3.53 eV below the conduction-band bottom. (0/−2) lies 2.35 eV above the valence-band top and 1.54 eV below the conduction-band bottom. It takes more than one electron at once (negative U), and there the charge −1 lies 1.06 eV higher. But one of the defect's orbitals is on the border between those that move with their band edge and those that don't, which leaves its donor level (between 3.53 and 3.87 eV below the conduction-band bottom) unsettled.", "At a charge of −2, with five unpaired electrons and 87% of the atoms' spin on one Fe, it has 6 F at 1.89 to 1.99 Å, where Ga had 6 F at 1.90 Å, and one Hg atom has moved 2.3 Å towards the defect's site. At a charge of 0, with five unpaired electrons and 87% of the atoms' spin on one Fe, it has 6 F at 1.94 Å, where Ga had 6 F at 1.90 Å. At a charge of +1, with four unpaired electrons and 81% of the atoms' spin on one Fe, it has 6 F at 1.88 to 1.95 Å, where Ga had 6 F at 1.90 Å.", "Formation energy, not settled: 0.16 eV with the Fermi level in mid-gap (−0.21 eV at the valence-band top and −2.93 eV at the conduction-band bottom), under the conditions of growth that favour the defect most, with chemical potentials, counted from the elements at 0 K, of −4.56 eV for Fe and −5.77 eV for Ga, in equilibrium with solid TlGaF₄ (structure by analogy) and solid TlFeF₄ (structure by analogy). Where the energy is below zero, the defect would form until it had moved the Fermi level. These energies put the crystal 36 meV per atom above its competing phases of other formulas, so it is taken as level with them, which narrows the chemical potentials' range or fixes them.", "At a charge of +1 the defect can capture an electron from the conduction-band bottom, which frees 3.53 eV. Its luminescence isn't settled, since its level (+1/0) turns on whether one of its orbitals moves with a band edge, which is in doubt, so these numbers are only for information. The atoms then move, by 4.4 amu^½ Å in mass-weighted distance, and give 0.66 eV to phonons, so the emission peaks at 2.87 eV. Of that relaxation, 0.42 eV is the correction for the cell's size, mostly for the ions' polarisation beyond it. The motion and its forces are only those within the cell. By the forces that set off that motion, the phonons' mean energy is 44 meV, and so the Huang–Rhys factor is 15. That makes the band 0.40 eV wide at half its height in the cold, and 0.48 eV at 300 K. The two states' parabolas cross 3.1 eV up, which is the classical barrier to capture without light. Any error in HSE06's gap passes into these energies.", "At a charge of +3, +1 and −3 at least one starting structure didn't settle, or rearranged the whole cell, and is left out. Where Fe has a partly filled d or f shell, its levels are less sure, since r²SCAN misplaces such a shell.", "These further numbers aren't settled. States at a charge of +3 and −3 aren't counted, since the whole cell rearranged. If they are counted, then by r²SCAN's own states, at +3, +2, +1, 0, −1, −2 and −3, the uncounted state at a charge of +3 misses being stable by 0.48 eV, and the uncounted state at a charge of −3 misses being stable by 0.91 eV."]}, "run_times": {"this_property": ["Our DFT code, r²SCAN single point (9 atoms, 7×7×7 k-mesh): 8 s on 4 vCPUs (AMD EPYC).", "Our DFT code, HSE06 single point with band energies (9 atoms, 4×4×4 k-mesh, bands at 1 k-point): 15 s on 16 vCPUs (AMD EPYC).", "Our DFT code, r²SCAN single point with band energies (9 atoms, 5×5×5 k-mesh, bands at 4 k-points): 5 s on 4 vCPUs (AMD EPYC).", "Our DFT code, r²SCAN DFPT Γ-point phonons, permittivity and Born charges with their ground state (9 atoms, 4×4×4 k-mesh, further k-points of its own for the field's response): 11 s on 16 vCPUs (AMD EPYC).", "pydefect, finite-size charge corrections, 40 runs: 2 to 4 s each on 4 vCPUs, summing to 94 s.", "Its runs, timed or not, include those on the perfect crystal, and any on an element, but not those behind its hull of competing phases."]}}